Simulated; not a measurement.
{"formula": "C12H18N2O2", "space_group": "C2/c", "property": "relaxed structure and formation energy", "method": {"name": "r²SCAN+rVV10", "program": "dft", "known_error": "On molecular and organic crystals with hydrogen in our tests, none with a Hubbard U, it put 14 formation energies 0.1 eV per atom below their measured enthalpies, and made volumes 5% too small, on average. Its competing phases and elements may have used any of our builds. Put on one zero, their energies agreed within 0.13 meV per atom in nine of ten, but about one magnetic run in fifty ended in another state."}, "notes": ["A learned potential took the relaxation's first steps, and DFT finished it. No distortion of lower symmetry was looked for, except any that an order of spins or orbitals brings, so the crystal may be unstable against one.", "The hull is built from a list of measured and predicted phases of these elements, in the same method. Most of those were relaxed by a learned potential and then loosely by DFT, which in a few left the potential's cell as it was.", "The formation energy leaves out zero-point energy, which matters with so much hydrogen.", "The cohesive energy is relative to free atoms, and not to free molecules.", "An organic compound can lie far above the hull and still keep, since its bonds change only over high barriers.", "The groups are judged by their atoms' distances, and leave out bonds to metals.", "A label such as C1 counts that element's sites, in the structure's order.", "The formation energy is relative to graphite, H₂ molecules, O₂ molecules and N₂ molecules.", "Our list of phases has no other structure of this formula, so none was compared.", "In a crystal of molecules, the gap in r²SCAN+rVV10 was typically 35 to 45% narrower than by G₀W₀ in our tests."], "structure": {"cell": {"a": 11.768, "b": 9.195, "c": 11.289, "beta": 119.62}, "sites": [["C", "8f", 0.0443, 0.066, 0.151], ["C", "8f", 0.0628, 0.3461, 0.6711], ["C", "8f", 0.0733, 0.348, 0.8911], ["C", "8f", 0.0742, 0.2872, 0.2756], ["C", "8f", 0.1009, 0.0559, 0.3859], ["C", "8f", 0.1353, 0.3466, 0.8135], ["H", "8f", 0.0538, 0.1319, 0.0759], ["H", "8f", 0.0858, 0.0416, 0.6558], ["H", "8f", 0.0962, 0.3477, 0.206], ["H", "8f", 0.1303, 0.354, 1.0014], ["H", "8f", 0.1277, 0.3361, 0.3765], ["H", "8f", 0.1301, 0.0568, 0.8857], ["H", "8f", 0.1645, 0.1031, 0.4861], ["H", "8f", 0.2177, 0.3542, 0.6485], ["H", "8f", 0.2411, 0.3487, 0.8639], ["O", "8f", 0.1189, 0.3452, 0.5914], ["N", "8f", 0.1211, 0.1365, 0.2848]], "relaxed_in": "r²SCAN+rVV10", "before_relaxation": {"source": "a measured one from the Crystallography Open Database", "space_group": "C2/c", "cell": {"a": 11.932, "b": 9.434, "c": 11.573, "beta": 119}, "sites": [["C", "8f", 0.0437, 0.0688, 0.1538], ["C", "8f", 0.064, 0.3451, 0.6752], ["C", "8f", 0.0689, 0.3465, 0.8866], ["C", "8f", 0.0722, 0.2857, 0.273], ["C", "8f", 0.0989, 0.0621, 0.3823], ["C", "8f", 0.1323, 0.3452, 0.8129], ["H", "8f", 0.0524, 0.1215, 0.0856], ["H", "8f", 0.0763, 0.0274, 0.6576], ["H", "8f", 0.0885, 0.3392, 0.21], ["H", "8f", 0.1165, 0.3484, 0.9793], ["H", "8f", 0.1184, 0.3323, 0.3593], ["H", "8f", 0.125, 0.0371, 0.8861], ["H", "8f", 0.1517, 0.1044, 0.4697], ["H", "8f", 0.211, 0.3505, 0.648], ["H", "8f", 0.2224, 0.3443, 0.8563], ["O", "8f", 0.1213, 0.3444, 0.598], ["N", "8f", 0.1195, 0.1391, 0.2831]]}}, "values": {"formation_energy_eV_per_atom": -0.188, "energy_above_hull_meV_per_atom": 166, "cohesive_energy_eV_per_atom": 4.6, "band_gap_eV": 3.36, "gap_is_direct": false, "least_direct_gap_eV": 3.39, "density_g_per_cm3": 1.39, "volume_Å3_per_atom": 7.81, "magnetic_order": "none", "covalent_groups_of_non_metals_per_formula_unit": {"C6H12N2": 1, "C6H6O2": 1}, "dimensions_of_bonding": 0, "is_polar": false, "nearest_neighbours_Å": {"H–O": 1.02, "C–H": 1.08, "C–O": 1.35, "C–N": 1.47}, "neighbours": {"C1, C4 and C5": "2 H at 1.09 Å (109° apart), 1 N at 1.47 to 1.48 Å and 1 C at 1.55 Å (N–C–C 110°)", "C2": "1 O at 1.35 Å and 2 C at 1.40 Å", "C3 and C6": "1 H at 1.08 Å and 2 C at 1.39 to 1.40 Å (C–C–C 121°)", "H1, H2, H3, H4, H5, H6, H7 and H9": "1 C at 1.08 to 1.09 Å", "H8": "1 O at 1.02 Å, facing 1 N at 1.66 Å (O–H···N 170°)", "O": "1 H at 1.02 Å and 1 C at 1.35 Å", "N": "3 C (2 at 1.47 and 1 at 1.48 Å)"}, "lowest_mixture_of_other_formulas": [{"formula": "NH3·H2O", "space_group": "Pbca", "share_of_atoms": 0.412, "formation_energy_eV_per_atom": -0.675}, {"formula": "CH4", "space_group": "I-43m", "share_of_atoms": 0.294, "formation_energy_eV_per_atom": -0.258, "structure_is_from": "the Materials Project"}, {"formula": "C", "share_of_atoms": 0.294}], "energy_above_that_mixture_meV_per_atom": 166}, "measured": ["Measured at 213 K: a = 11.932 Å, b = 9.434 Å, c = 11.573 Å and β = 119.00° (Ye et al., CrystEngComm, 2010; COD 7212248). The relaxed volume is 6.8% smaller. In the measured cell, the relaxed fractional coordinates put every atom but H within 0.07 Å of its measured place, and every H within 0.24 Å. A measured place of H is often rough, above all where it was found with X-rays, which hardly see H and put it too near the atom that it is bonded to."], "notes_on_the_results": {"notes": ["Its volume ends 7% smaller than in the measured structure from which it began. The calculation leaves out thermal and zero-point expansion.", "The strongest bonds, judged by their lengths, form separate C₆H₁₂N₂ and C₆H₆O₂ groups, and the shortest contact between those is H–N at 1.66 Å. Between atoms other than H it is O–N at 2.67 Å.", "No moments survive from a start with parallel spins.", "The band gap is indirect, from Γ to the zone-boundary point k = (1, 0, 0). The least direct gap lies at the zone-boundary point k = (1, 0, 0). Here k is in the reciprocal axes of the conventional cell."]}, "run_times": {"relaxation_and_ground_state": ["The learned potential PET-MAD, first guess at the structure, which DFT may not use (68 atoms): 21 s on 4 vCPUs (Intel Xeon).", "r²SCAN+rVV10 single point (68 atoms, 18 k-points, spin-polarised): 19 s on 16 vCPUs (Intel Xeon).", "r²SCAN+rVV10 relaxation, 2 runs (68 atoms): 20 s (75 k-points, 2 steps) and 36 s (18 k-points, 11 steps) on 16 vCPUs (Intel Xeon).", "r²SCAN+rVV10 single point with band energies, 2 runs (68 atoms, 18 k-points): 14 s (bands at 21 k-points) and 29 s (bands at 66 k-points) on 16 vCPUs (Intel Xeon).", "Together these used 33 vCPU-minutes."]}}